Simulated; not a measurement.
{"formula": "Sr5CaO6", "space_group": "C2/m", "property": "vacancy", "of": {"defect": "O vacancy", "site": ["O", "8j", 0.2436, 0.3383, 0.7456], "charge": 0}, "method": {"name": "r²SCAN supercell, relaxed in a fixed cell", "program": "dft", "known_error": "In 25 pure metals the vacancy's energy was 0.3 eV from the measured one on average and up to 1.1 eV off, and O's in twelve oxides 0.8 eV and up to 1.9; no alloy or metallic compound was checked, and of magnetic compounds only two oxides, whose O vacancies were 0.3 and 0.9 eV too high."}, "notes": ["It is in a supercell of 60 atoms that repeats every 10.2 Å.", "In the compound the chemical potential of O is at most its element's, and wherever it is lower, the vacancy costs less by as much.", "Only the neutral defect was calculated, though in a crystal with a gap a charged one may cost less.", "An element's sites are numbered in the order in which the structure lists them.", "The remaining notes are on the crystal's structure and ground state.", "The gap in r²SCAN is typically 20 to 30% too narrow, by our tests."], "values": {"formation_energy_with_its_atom_put_in_its_element_eV": 6.93, "the_same_with_no_atom_moved_eV": 7.07, "element_as": "O₂ molecules", "change_of_net_moment_muB": 0.0}, "structure": {"cell": {"a": 6.251, "b": 10.829, "c": 6.247, "beta": 109.48}, "sites": [["Sr", "2a", 0, 0, 0], ["Sr", "4g", 0, 0.3349, 0], ["Sr", "4h", 0, 0.1669, 0.5], ["Ca", "2d", 0, 0.5, 0.5], ["O", "4i", 0.2581, 0, 0.744], ["O", "8j", 0.2436, 0.3383, 0.7456]], "relaxed_in": "r²SCAN", "starting_structure": "a calculated one from the Alexandria database"}, "ground_state": {"method": "r²SCAN", "program": "dft", "energy_above_hull_meV_per_atom": 17, "magnetic_order": "none"}, "notes_on_the_results": {"notes": ["Of the sites that DFT relaxed, the cheapest is O2.", "Relaxing moves the nearest atoms: 1 Ca by 0.11 Å outwards; 5 Sr by 0.07 Å outwards on average.", "The crystal's gap in r²SCAN is 3.83 eV, and the vacancy leaves 2.0 electrons in it, about 3.2 eV above the valence band.", "A learned potential (PET-OMat) gave DFT its first guesses, and found no other low minimum by pushing the atoms around this vacancy. Also relaxed: O1, 0.02 eV higher (its largest move is Ca's 0.10 Å and its highest filled level lies about 3.2 eV above the valence band)."]}, "run_times": {"this_property": ["The learned potential PET-OMat, relaxations of a supercell with a vacancy (59 atoms, 2 defect positions): 38 s on 16 vCPUs (AMD EPYC).", "r²SCAN relaxation in a fixed cell, 3 runs (6 k-points): from 16 s (60 atoms, 4 steps) to 25 s (59 atoms, 5 steps) on 16 vCPUs (AMD EPYC), summing to 59 s.", "r²SCAN single point, 7 runs (59 atoms): from 15 s (6 k-points) to 43 s (24 k-points) on 16 vCPUs (AMD EPYC), summing to 3.9 min.", "r²SCAN single point, 3 runs: from 7 s (12 atoms, 30 k-points) to 34 s (59 atoms, 6 k-points) on 4 vCPUs (AMD EPYC), summing to 54 s.", "Together these used 92 vCPU-minutes.", "Its runs, timed or not, include those on the perfect crystal, but not any shared ones behind its element's energy."]}}